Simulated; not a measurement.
{"formula": "YPSe3S", "space_group": "P-1", "property": "point defect", "of": {"defect": "Se vacancy", "site": ["Se", "2i", 0.1225, 0.533, 0.7679]}, "method": {"name": "r²SCAN+rVV10 supercell at one k-point, searched from several starting structures in PBEsol, corrected for its size, and set against HSE06's band edges", "program": "VASP 6.6.1, with our DFT code for the band edges and the permittivity, and pydefect 0.10.1 for the correction", "known_error": "Seven anion vacancies' levels were 0.6 eV from measured ones on average; formation energies were 0.5 eV off for Schottky and Frenkel pairs, nearly all in halides, and a like calculation of neutral oxygen vacancies was 0.8 eV off."}, "notes": ["The remaining notes are on the crystal's structure and ground state.", "The gap in r²SCAN+rVV10 is typically 20 to 30% too narrow, by our tests."], "caution": "Some of these results are doubtful; see the notes after them.", "structure": {"cell": {"a": 6.664, "b": 6.819, "c": 7.162, "alpha": 84.92, "beta": 88.39, "gamma": 80.21}, "sites": [["Y", "2i", 0.2122, 0.1963, 0.0662], ["P", "2i", 0.3076, 0.7704, 0.7986], ["Se", "2i", 0.0753, 0.0421, 0.7341], ["Se", "2i", 0.1225, 0.533, 0.7679], ["Se", "2i", 0.4276, 0.2614, 0.3846], ["S", "2i", 0.3949, 0.7772, 0.0727]], "relaxed_in": "r²SCAN+rVV10", "starting_structure": "a calculated one from the Open Quantum Materials Database"}, "values": {"host_band_gap_eV": 2.15, "stable_charges": [2, 1, 0], "further_charges_may_be_stable": true, "transition_levels": [{"charges": "+2/+1", "above_valence_band_eV": 0.11, "below_conduction_band_eV": 2.04}, {"charges": "+1/0", "above_valence_band_eV": 0.55, "below_conduction_band_eV": 1.6}], "formation_energy_with_fermi_level_at_valence_band_top_eV": {"+2": 0.48, "+1": 0.59, "0": 1.14}, "formation_energy_with_fermi_level_in_mid_gap_eV": 1.14, "growth_for_these_energies": {"favours_the_defect": "most", "chemical_potentials_from_elements_at_0_K_eV": {"Se": -0.17}, "in_equilibrium_with": ["the phases into which the crystal would decompose, in its place", "elemental P", "solid YPSe₄ (structure by analogy)", "solid YPS₄ from the Materials Project", "solid Y₂S₃ from the Materials Project"]}, "opposite_growth": {"chemical_potentials_from_elements_at_0_K_eV": {"Se": 0.0}, "in_equilibrium_with": ["the phases into which the crystal would decompose, in its place", "elemental Se"], "adds_to_formation_energy_eV": 0.17}, "unpaired_electrons": {"+2": 0, "+1": 1, "0": 0}, "capture_of_a_carrier": {"charge_before": 1, "captures": "electron", "zero_phonon_line_eV": 1.6, "relaxation_energy_eV": 0.65, "mean_phonon_energy_meV": 33, "huang_rhys_factor": 19.5, "classical_barrier_to_nonradiative_capture_eV": 0.34, "emission_peak_if_radiative_eV": 0.95, "emission_width_at_300_K_eV": 0.46}}, "ground_state": {"method": "r²SCAN+rVV10", "program": "our DFT code", "energy_above_hull_meV_per_atom": 15, "magnetic_order": "none"}, "notes_on_the_results": {"notes": ["Charges from +2 to 0 were calculated, in a supercell of 48 atoms whose images lie 11.0 Å apart. There, at one mean-value k-point, away from Γ, VASP relaxed seven defect structures with PBEsol, and then, with r²SCAN+rVV10, the best at each charge that the defect held. A relaxation stops, often at its first step in the second functional, once it is predicted to gain under 4 meV more in the first or 8 meV in the second, and that gain is counted. One that runs out of steps may have up to 50 meV left. The size correction (after Kumagai and Oba) uses a static permittivity of 5.5 to 10.8 by axis. Of three sites it is on the one that is lowest at a charge of +2, by 0.01 and 0.33 eV in PBEsol. Its other charges were started only there, and on another site its levels may differ.", "Aligned by the mean electrostatic potential, HSE06's valence-band top lies 0.30 eV below r²SCAN+rVV10's, and its conduction-band bottom 0.27 eV above r²SCAN+rVV10's, whose gap is 1.58 eV with the supercell's settings. Unless it is said below, a deep level stays put while those edges move, so its depth changes by that edge's shift.", "At a charge of +2, its nearest P (at first 2.22 Å away) moves about 0.45 Å outwards. At a charge of +1, with one unpaired electron and 83% of the atoms' spin on one P, two Se and one S, its nearest P (at first 2.22 Å away) moves about 0.05 Å outwards. At a charge of 0, its nearest P (at first 2.22 Å away) moves about 0.2 Å inwards.", "These energies put the crystal 15 meV per atom above its competing phases of other formulas, which is within the functional's error, so it is taken as level with them, which narrows the chemical potentials' range or fixes them.", "At a charge of +1 the defect can capture an electron from the conduction-band bottom, which frees 1.60 eV. The atoms then move, by 3.2 amu^½ Å in mass-weighted distance, and give 0.65 eV to phonons, so the emission peaks at 0.95 eV. Of that relaxation, 0.09 eV is the correction for the cell's size, mostly for the ions' polarisation beyond it. The motion and its forces are only those within the cell. By the forces that set off that motion, the phonons' mean energy is 33 meV, and so the Huang–Rhys factor is 20. That makes the band 0.35 eV wide at half its height in the cold, and 0.46 eV at 300 K. The two states' parabolas cross 0.34 eV up, which is the classical barrier to capture without light. Any error in HSE06's gap passes into these energies. Stiff modes rule the phonons' mean energy, so the Huang–Rhys factor is a lower bound. In our tests in GaN, this method's emission peaks were 0.15 to 0.9 eV too low.", "No run was made at a negative charge, since the search stops where PBEsol shows no level of the defect's own for more electrons, so such a state isn't ruled out. That near the valence-band top, and at so high a charge, (+2/+1) may not lie in the gap at all, given the error of the correction for the cell's size.", "The level (+2/+1) lies inside r²SCAN's own valence band, and would leave the gap if it moved with that edge to HSE06's. By this method, the last hole at a charge of +2 is bound hardly more deeply, if at all, than one that traps itself in the perfect crystal, which gains 0.25 eV with its self-interaction avoided. So it may belong or pass to the host, and that charge may not be stable.", "The remaining notes are on the crystal's structure and ground state.", "Another structure of this formula, one from OQMD in space group P-1 too but with its atoms arranged differently, lies 13 meV per atom below the crystal."]}, "run_times": {"this_property": ["Our DFT code, r²SCAN single point (12 atoms, 36 k-points): 11 s on 4 vCPUs (AMD EPYC).", "Our DFT code, r²SCAN single point (12 atoms, 140 k-points): 12 s on 16 vCPUs (AMD EPYC).", "Our DFT code, r²SCAN single point with band energies, 2 runs (12 atoms, 36 k-points): 9 s (bands at 66 k-points) and 17 s (bands at 126 k-points) on 16 vCPUs (AMD EPYC).", "Our DFT code, r²SCAN single point with band energies, 3 runs (12 atoms): from 16 s (60 k-points, bands at 4 k-points) to 18 s (36 k-points, bands at 15 k-points) on 4 vCPUs (AMD EPYC), summing to 51 s.", "Our DFT code, HSE06 single point with band energies (12 atoms, 36 k-points, bands at 5 k-points): 3.5 min on 16 vCPUs (AMD EPYC).", "Our DFT code, r²SCAN DFPT Γ-point phonons, permittivity and Born charges with their ground state (12 atoms, 48 k-points, further k-points of its own for the field's response): 71 s on 16 vCPUs (Intel Xeon).", "pydefect, finite-size charge corrections, 9 runs: 2 to 4 s each on 4 vCPUs (Intel Xeon), summing to 24 s.", "Its runs, timed or not, include those on the perfect crystal, and any on an element, but not those behind its hull of competing phases."]}}